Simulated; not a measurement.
{"formula": "HfRuSi", "space_group": "Ima2", "property": "electric field gradients and quadrupole couplings", "method": {"name": "r²SCAN", "program": "dft", "known_error": "In our tests on 74 crystals, 83 quadrupole couplings of various elements lay typically 10% from the measured ones, and within 25% four times in five, though small ones can be far off."}, "notes": ["The gradients are for atoms at rest. Vzz is the tensor's principal value of largest size. A coupling is the size of eQVzz/h, for the isotope's tabulated quadrupole moment Q (Stone, IAEA, INDC(NDS)-0833, 2021). A site's number counts its element's sites in the structure's order.", "Spin–orbit coupling is left out, which can move the gradients at and beside Hf. In our tests it moved some heavy elements' by next to nothing, and Bi's in Bi₂Se₃ by over half."], "caution": "Some of these results are doubtful; see the notes after them.", "structure": {"cell": {"a": 7.336, "b": 11.441, "c": 6.638}, "sites": [["Hf", "4b", 0.25, 0.003, 0], ["Hf", "4b", 0.25, 0.2193, 0.3576], ["Hf", "4b", 0.25, 0.6973, 0.8804], ["Ru", "4a", 0, 0, 0.3354], ["Ru", "8c", 0.0263, 0.6237, 0.2051], ["Si", "4b", 0.25, 0.0236, 0.5889], ["Si", "8c", 0.0057, 0.6675, 0.5795]], "relaxed_in": "r²SCAN", "starting_structure": "a calculated one from the Materials Project"}, "values": {"sites": {"Hf1": {"Vzz_1e21_V_per_m2": -8.84, "asymmetry": 0.22, "Vzz_axis": "at 88° to its shortest bond (to Si)", "isotope": "177Hf", "quadrupole_coupling_size_MHz": 720, "highest_NQR_line_MHz": 154}, "Hf2": {"Vzz_1e21_V_per_m2": 4.51, "asymmetry": 0.57, "Vzz_axis": "at 49° to its shortest bond (to Si)", "isotope": "177Hf", "quadrupole_coupling_size_MHz": 368, "highest_NQR_line_MHz": 76.1}, "Hf3": {"Vzz_1e21_V_per_m2": -13.4, "asymmetry": 0.36, "Vzz_axis": "at 65° to its shortest bond (to Si)", "isotope": "177Hf", "quadrupole_coupling_size_MHz": 1093, "highest_NQR_line_MHz": 231}, "Ru1": {"Vzz_1e21_V_per_m2": 4.55, "asymmetry": 0.05, "isotope": "101Ru", "quadrupole_coupling_size_MHz": 50.6, "highest_NQR_line_MHz": 15.2}, "Ru2": {"Vzz_1e21_V_per_m2": 1.19, "asymmetry": 0.71, "isotope": "101Ru", "quadrupole_coupling_size_MHz": 13.3, "highest_NQR_line_MHz": 3.68}, "Si1": {"Vzz_1e21_V_per_m2": -2.16, "asymmetry": 0.72}, "Si2": {"Vzz_1e21_V_per_m2": 0.41, "asymmetry": 0.81}}}, "ground_state": {"method": "r²SCAN", "program": "dft", "energy_above_hull_meV_per_atom": 0, "magnetic_order": "none"}, "notes_on_the_results": {"notes": ["At Ru1, Ru2, Si1 and Si2, a coarser mesh of k-points may change the gradient by up to a quarter, or by 0.04 × 10²¹ V/m² where it is small.", "Where the asymmetry is near 1, Vzz's sign and axis say little."]}, "run_times": {"this_property": ["r²SCAN single point with electric field gradients, 2 runs (18 atoms): 24 s (384 k-points) and 50 s (720 k-points) on 16 vCPUs (AMD EPYC)."]}}